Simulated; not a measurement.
{"formula": "Sr3Mn2NbO9", "space_group": "P-3m1", "property": "electric field gradients and quadrupole couplings", "method": {"name": "r²SCAN+U (U = 1.7 eV on Mn)", "program": "dft", "known_error": "In our tests on 74 crystals, none a known magnet or with a U, 83 quadrupole couplings lay typically 10% from the measured ones, but small ones can be far off, and in four salts with nearly degenerate d orbitals Fe's Mössbauer splittings were mostly 1.6 to 3 times too large."}, "notes": ["The gradients are for atoms at rest. Vzz is the tensor's principal value of largest size. A coupling is the size of eQVzz/h, for the isotope's tabulated quadrupole moment Q (Stone, IAEA, INDC(NDS)-0833, 2021). A site's number counts its element's sites in the structure's order.", "The remaining notes are on the crystal's structure and ground state.", "In our tests on oxides, the gap in r²SCAN with a U missed measured ones by 0.5 eV on average, and was about as often too wide as too narrow.", "r²SCAN+U can choose the wrong magnetic order, or give one to a crystal that really has none."], "caution": "Some of these results are doubtful; see the notes after them.", "structure": {"cell": {"a": 5.526, "c": 6.791}, "sites": [["Sr", "1a", 0, 0, 0], ["Sr", "2d", "1/3", "2/3", 0.3204], ["Mn", "2d", "1/3", "2/3", 0.8411], ["Nb", "1b", 0, 0, 0.5], ["O", "3e", 0.5, 0, 0], ["O", "6i", 0.1678, 0.8322, 0.6684]], "relaxed_in": "r²SCAN+U (U = 1.7 eV on Mn)", "starting_structure": "a calculated one from the Alexandria database"}, "values": {"sites": {"Sr1": {"Vzz_1e21_V_per_m2": 1.62, "asymmetry": 0.48, "isotope": "87Sr", "quadrupole_coupling_size_MHz": 11.9, "highest_NQR_line_MHz": 1.95}, "Sr2": {"Vzz_1e21_V_per_m2": 0.81, "asymmetry": 0.92, "isotope": "87Sr", "quadrupole_coupling_size_MHz": 5.98, "highest_NQR_line_MHz": 0.924}, "Mn": {"Vzz_1e21_V_per_m2": -3.13, "asymmetry": 0.02, "isotope": "55Mn", "quadrupole_coupling_size_MHz": 25.0, "highest_NQR_line_MHz": 7.5}, "Nb": {"Vzz_1e21_V_per_m2": -4.87, "asymmetry": 0.17, "Vzz_axis": "towards a neighbouring O", "isotope": "93Nb", "quadrupole_coupling_size_MHz": 37.7, "highest_NQR_line_MHz": 6.26}, "O1": {"Vzz_1e21_V_per_m2": 13.4, "asymmetry": 0.01, "isotope": "17O", "quadrupole_coupling_size_MHz": 8.3, "highest_NQR_line_MHz": 2.49}, "O2": {"Vzz_1e21_V_per_m2": 5.17, "asymmetry": 0.04, "isotope": "17O", "quadrupole_coupling_size_MHz": 3.2, "highest_NQR_line_MHz": 0.959}}}, "ground_state": {"method": "r²SCAN+U", "program": "dft", "energy_above_hull_meV_per_atom": 0, "magnetic_order": "antiferromagnetic"}, "notes_on_the_results": {"notes": ["By Löwdin's projections, Nb's d orbitals hold 3.14 electrons, and dxy + dx²−y² − (dxz + dyz)/2 − dz² is −0.03, with z along the axis of Vzz. These counts move charge from anions to cations, so they compare only between sites with like neighbours, and to about 0.03 electron. A positive imbalance makes Vzz more positive, but uneven p orbitals, which aren't counted, often outweigh it.", "The gradients are those of the magnetic state, whose order, uneven filling of the orbitals or slight distortion can give a site a gradient or an asymmetry that the structure's symmetry forbids. Where it makes a site's atoms differ, the largest is given. Vzz runs from +9.9 to +13.4 at O1 and from +2.09 to +5.17 at O2. An NQR line leaves out the hyperfine field of that order, which would split it.", "Where the asymmetry is near 1, Vzz's sign and axis say little.", "The remaining notes are on the crystal's structure and ground state.", "In its magnetic order, a distortion strains the crystal by up to 2.5% and shifts atoms by up to 0.06 Å, which is averaged out in the structure that is given."]}, "run_times": {"this_property": ["r²SCAN+U single point with electric field gradients (30 atoms, 120 k-points, spin-polarised): 23 s on 16 vCPUs (AMD EPYC).", "r²SCAN+U single point (30 atoms, 120 k-points, spin-polarised): 61 s on 16 vCPUs (AMD EPYC).", "Together these used 22 vCPU-minutes."]}}